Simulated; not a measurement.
{"formula": "SrCa3Cu", "space_group": "P2_1/m", "property": "surface energy and work function", "of": {"face": "(0 0 1)", "termination": "Sr, with Ca at 1.30 Å beneath it as cut"}, "method": {"name": "r²SCAN on a slab", "program": "dft", "known_error": "In our r²SCAN tests, work functions were 0.2 eV too low on average and up to 0.7 (37 faces of 16 crystals), and five elements' mean surface energies within 21% of measurement; compounds' are untested."}, "notes": ["The surface stress is rough: in our test on one face of a metal, it went from 0.8 to 1.9 N/m with the mesh and the thickness.", "The cut breaks 14.2 Sr–Ca (3.94 to 4.29 Å) and 4.7 Sr–Sr (4.36 Å) bonds per nm², for the two new faces together.", "The slab is bare and stoichiometric. A learned potential (PET-OMat) chose its cut and starting positions, from which r²SCAN relaxed it. A reconstruction may have been missed, and no other thickness was tried."], "caution": "Some of these results are doubtful; see the notes after them.", "values": {"surface_energy_J_per_m2": 0.38, "work_function_eV": 2.63, "tensile_surface_stress_averaged_over_directions_N_per_m": 0.0, "outer_atoms_move_out_from_slab_middle_A": {"Sr": 0.0}}, "structure": {"cell": {"a": 10.042, "b": 4.211, "c": 10.019, "beta": 113.76}, "sites": [["Sr", "2e", 0.1369, 0.25, 0.4121], ["Ca", "2e", 0.2374, 0.25, 0.8347], ["Ca", "2e", 0.5016, 0.25, 0.27], ["Ca", "2e", 0.8354, 0.25, 0.9076], ["Cu", "2e", 0.5553, 0.25, 0.98]], "relaxed_in": "r²SCAN", "starting_structure": "a calculated one from the Alexandria database", "slab": {"atoms": 20, "thickness_A": 18.3, "surface_cell": {"a": 4.21, "b": 10.04, "gamma": 90.0}}}, "ground_state": {"method": "r²SCAN", "program": "dft", "energy_above_hull_meV_per_atom": 50, "magnetic_order": "none", "kind_of_order_is_decided_in_this_method": false}, "notes_on_the_results": {"notes": ["The atoms of so soft a crystal can stay where the learned potential left them, with forces under the limit, so the outer atoms' moves are unsure.", "The remaining notes are on the crystal's structure and ground state.", "A rougher run with a net moment of 1 μB held in the primitive cell lay 5.1 meV per atom lower, so a state with moments probably lies lower."]}, "run_times": {"this_property": ["The learned potential PET-OMat, first guess at the structure, which DFT may not use (10 atoms): 10 s on 4 vCPUs (Intel Xeon).", "The learned potential PET-OMat, screening and relaxations of candidate slabs, 3 runs (at most 112 atoms): from 31 s (1 face) to 4.2 min (14 faces) on 16 vCPUs (AMD EPYC), summing to 5.3 min.", "r²SCAN relaxation in a fixed cell, 2 runs (20 atoms, 36 k-points, cell with vacuum): 2.0 min (5 steps) and 2.8 min (4 steps) on 4 vCPUs (Intel Xeon).", "r²SCAN single point (20 atoms, 78 k-points, cell with vacuum): 4 s on one H100 GPU.", "r²SCAN single point, 3 runs: from 85 s (10 atoms, 520 k-points) to 88 s (10 atoms, 624 k-points) on 4 vCPUs, summing to 4.3 min.", "r²SCAN relaxation in a fixed cell (20 atoms, 36 k-points, cell with vacuum, 5 steps): 93 s on 16 vCPUs (Intel Xeon).", "r²SCAN single point, 2 runs: 69 s (20 atoms, 78 k-points, cell with vacuum) and 75 s (10 atoms, 624 k-points) on 16 vCPUs (Intel Xeon).", "Together these used 3.1 vCPU-hours and 4 s of an H100.", "These runs were for 3 cuts of its faces together."]}}